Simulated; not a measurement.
{"formula": "Ni3Zn2", "space_group": "R-3m", "property": "orbital make-up of the electronic states", "method": {"name": "r²SCAN, with Löwdin's projections of the states", "program": "our DFT code", "known_error": "In our tests on 61 crystals, our DFT code and VASP agreed within 0.05 eV on a centre and 1 point on a share nine times in ten, but another choice of orbitals often changes a share by 10 to 60% of itself, and typically moves a centre by 0.1 eV, or by 0.3 for an early metal's d and 0.7 for a metal's p."}, "notes": ["Our DFT code projects the states on free atoms' orbitals, made orthogonal by Löwdin's method, and our own script averages over energy, so counts and shares are approximate.", "A shell's centre is the mean energy of the middle 80% of its filled states, over all its element's atoms, and its marks are the means around their 10% and 90% points. Its count includes its share of the bonds, so a formally empty shell has one too.", "In our tests against measurement (in arXiv:1505.05245 and arXiv:2007.11150), r²SCAN put the d states of Zn and Cd 1.6 to 3.2 eV too high.", "Energies are from the Fermi level, and states are counted down to −12 eV, or −17 for Zn 3d. A shell may have gaps between its marks, so its centre is a mean and needn't be a level. Weight in a distant band can pull a mark far out, and the centre too.", "Densities of states are of both spins, and are converged to about 5%, except beside narrow peaks and in dips. Those at the Fermi level are averaged over about 0.1 eV, so beside a steep edge they take in its tail.", "The rest of the states lies in shells that aren't named, such as most elements' outer s, or in no orbital, as between the atoms. Most metals' empty p shells aren't projected on, so their neighbours' counts and shares take in part of that weight."], "values": {"filled_shells": {"Ni 3d": {"electrons_per_atom": 9.0, "centre_eV": -1.61, "lower_mark_eV": -3.2, "upper_mark_eV": -0.4}, "Zn 3d": {"electrons_per_atom": 10.0, "centre_eV": -7.4, "lower_mark_eV": -7.9, "upper_mark_eV": -6.7}}, "states_at_the_fermi_level_per_eV_per_atom": 0.65, "mean_states_per_eV_per_atom_in_ranges_from_the_fermi_level": {"−1.5 to 0 eV": 1.82, "−0.3 to 0 eV": 1.09, "0 to 0.3 eV": 0.56, "0 to 1.5 eV": 0.38}, "shares_at_the_fermi_level_percent": {"Ni 3d": 76, "Zn 3d": 1, "the rest": 23}, "states_at_the_fermi_level_per_eV_per_atom_of_its_element": {"Ni 3d": 0.82, "Zn 3d": 0.013}}, "structure": {"cell": {"a": 3.992, "c": 12.348}, "sites": [["Ni", "3a", 0, 0, 0], ["Ni", "6c", 0, 0, 0.2008], ["Zn", "6c", 0, 0, 0.4004]], "relaxed_in": "r²SCAN", "starting_structure": "a calculated one from the Alexandria database"}, "ground_state": {"method": "r²SCAN", "program": "our DFT code", "energy_above_hull_meV_per_atom": 87, "magnetic_order": "none"}, "notes_on_the_results": {"notes": ["Within 1.5 eV of the Fermi level the density of states, per eV and atom and averaged over about 0.1 eV, is highest (2.71) at −0.50 eV. It stays above half of that from −1.58 to −0.23 eV, which reaches beyond those 1.5 eV. Within 1.5 eV of the Fermi level it is lowest (0.27) at +0.95 eV."]}, "run_times": {"this_property": ["Our DFT code, r²SCAN single point with density of states (5 atoms, 11×11×11 k-mesh, 20×20×20 k-mesh for the density of states): 14 s on 16 vCPUs (AMD EPYC)."]}}